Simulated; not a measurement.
{"formula": "Zr2Se3S", "space_group": "Pmn2_1", "property": "lattice thermal conductivity", "of": {"temperature_K": 300}, "method": {"name": "the phonons' Boltzmann equation with three-phonon, four-phonon and isotope scattering, and wave-like tunnelling between branches, on forces from r²SCAN+rVV10", "program": "The DFT code, phono3py 4.13 and FourPhonon 1.3, with our own scripts for the force constants", "known_error": "In our test of r²SCAN+rVV10 near 300 K on 14 crystals of layers or chains, and none of molecules, it was typically a factor of 1.4 from the measured value, and mostly too high."}, "notes": ["Se and S are ordered here on sites with like surroundings, over which a real sample may mix them at random. The conductivity is the ordered model's. Scattering by disorder is left out, so the disordered alloy's may be several times lower, above all where it mixes unlike masses.", "The conductivity is a mean over directions, for the perfect lattice as it is at 0 K, whether or not that survives to this temperature.", "The force constants were fitted to the forces in 118 randomly displaced supercells, with Born charges found by perturbation theory with r²SCAN.", "Across weak bonds the value is the least sure: in three layered crystals, other random supercells moved it by 11 to 24%, and the ratio of the best direction to the worst by up to 37%.", "The strongest bonds set the cubic forces' share, which says little of a loosely held atom.", "The carriers' medians are weighted by the heat that each mode carries, and that of the free path needn't be the product of the other two. These medians follow whichever modes still carry the heat, so more scattering can raise them.", "The carriers' speed along a direction is only its part that way, and the figures that name no direction are of the mean.", "Branches are counted from the lowest at each wavevector.", "The phonons' mesh has 765 wavevectors, and a listed mode's share of the heat is that of all its equivalent wavevectors together. The modes nearest Γ also stand for the longer waves that the mesh misses, so their shares, and those of the lowest frequencies, depend on the mesh.", "Tunnelling between branches is in the conductivity, and is left out of the shares of the heat and of the medians.", "An element's sites are numbered in the order in which the structure lists them.", "Wavevectors q are in the reciprocal axes of the conventional cell."], "caution": "The crystal's structure or ground state is in some doubt; see the notes after the results.", "structure": {"cell": {"a": 3.762, "b": 6.513, "c": 12.418}, "sites": [["Zr", "2a", 0, 0.0804, 0], ["Zr", "2a", 0, 0.4146, 0.4987], ["Se", "2a", 0, 0.4163, 0.1253], ["Se", "2a", 0, 0.7491, 0.8703], ["Se", "2a", 0, 0.75, 0.3713], ["S", "2a", 0, 0.0837, 0.6108]], "relaxed_in": "r²SCAN+rVV10", "starting_structure": "a calculated one from the Open Quantum Materials Database"}, "values": {"conductivity_W_per_m_K": 6.4, "conductivity_by_axis_W_per_m_K": {"a": 9.4, "b": 8.2, "c": 1.7}, "isotopically_pure_conductivity_W_per_m_K": 6.5, "conductivity_in_100_nm_grains_W_per_m_K": 3.8, "conductivity_by_axis_within_one_100_nm_grain_W_per_m_K": {"a": 5.7, "b": 4.9, "c": 0.86}, "frequency_below_which_heat_is_carried_in_100_nm_grains_cm-1": {"50%": 58, "90%": 125}, "percent_of_heat_by_the_lowest_three_branches_in_100_nm_grains": 32, "lattice_thermal_diffusivity_mm2_per_s": 4.2, "isochoric_heat_capacity_MJ_per_m3_K": 1.54, "heat_carriers": {"median_free_path_nm": 51, "median_speed_km_per_s": 2.6, "median_lifetime_ps": 24, "percent_of_heat_capacity_that_carries_half_the_heat": 1.6}, "heat_carriers_along_the_best_direction": {"median_speed_km_per_s": 2.5, "median_lifetime_ps": 14, "percent_of_heat_capacity_that_carries_half_the_heat": 1.0}, "heat_carriers_along_the_worst_direction": {"median_speed_km_per_s": 1.4, "median_lifetime_ps": 53, "percent_of_heat_capacity_that_carries_half_the_heat": 0.17}, "frequency_below_which_heat_is_carried_cm-1": {"50%": 39, "90%": 112}, "percent_of_heat_by_frequency_cm-1": {"0 to 20": 13, "20 to 40": 38, "40 to 60": 16, "60 to 80": 9, "80 to 100": 8, "100 to 120": 8, "120 to 140": 4, "over 140": 4}, "percent_of_heat_by_branch": {"1": 15, "2": 15, "3": 8, "4": 18, "5": 11, "6": 6, "7 to 36": 27}, "modes_that_carry_the_most_heat": [{"branch": 4, "at": "q = (1/17, 0, 1/5)", "equivalent_wavevectors": 4, "frequency_cm-1": 28, "speed_km_per_s": 4.6, "lifetime_ps": 80, "percent_of_heat": 3.1}, {"branch": 4, "at": "q = (0, 1/9, 1/5)", "equivalent_wavevectors": 4, "frequency_cm-1": 29, "speed_km_per_s": 4.6, "lifetime_ps": 70, "percent_of_heat": 2.9}, {"branch": 4, "at": "q = (1/17, 1/9, 1/5)", "equivalent_wavevectors": 8, "frequency_cm-1": 39, "speed_km_per_s": 4.6, "lifetime_ps": 32, "percent_of_heat": 2.2}, {"branch": 4, "at": "q = (0, 1/9, 0)", "equivalent_wavevectors": 2, "frequency_cm-1": 28, "speed_km_per_s": 4.8, "lifetime_ps": 80, "percent_of_heat": 2.2}, {"branch": 4, "at": "q = (1/17, 0, 0)", "equivalent_wavevectors": 2, "frequency_cm-1": 27, "speed_km_per_s": 4.6, "lifetime_ps": 86, "percent_of_heat": 1.9}, {"branch": 2, "at": "q = (1/17, 0, 1/5)", "equivalent_wavevectors": 4, "frequency_cm-1": 17, "speed_km_per_s": 2.8, "lifetime_ps": 120, "percent_of_heat": 1.7}, {"branch": 2, "at": "q = (0, 1/9, 1/5)", "equivalent_wavevectors": 4, "frequency_cm-1": 18, "speed_km_per_s": 2.8, "lifetime_ps": 100, "percent_of_heat": 1.6}, {"branch": 5, "at": "q = (1/17, 1/9, 2/5)", "equivalent_wavevectors": 8, "frequency_cm-1": 41, "speed_km_per_s": 4.3, "lifetime_ps": 29, "percent_of_heat": 1.5}], "heat_capacity_weighted_anharmonic_linewidth_percent_of_frequency": 2.2, "cubic_forces_at_classical_thermal_displacements_percent_of_harmonic": 18, "four_phonon_percent_of_heat_carrying_phonons_scattering": 8, "tunnelling_percent_of_conductivity": 2}, "ground_state": {"method": "r²SCAN+rVV10", "program": "dft", "energy_above_hull_meV_per_atom": 7, "magnetic_order": "none"}, "notes_on_the_results": {"notes": ["The conductivity would be 11% higher without four-phonon scattering, and 5% lower in the relaxation-time approximation.", "Our own correction for the longest sound waves, which phono3py's mesh samples poorly, gives 10% of the conductivity.", "The grains' walls are taken to scatter every phonon. The conductivity in grains includes 0.14 W/(m K) of tunnelling, which was calculated again with the walls' scattering added to the modes' widths. The values by axis within one grain include tunnelling.", "By the fitted force constants, the lowest optical mode at Γ is 20 cm⁻¹, moving the atoms mostly along b, with 51% of its kinetic energy on Se (17% on Se2 and 17% on Se1) and 42% on Zr (21% on Zr2 and 21% on Zr1); and the lowest mode of the waves that double the cell, at q = (0, 0, 1/2), is 14 cm⁻¹, moving the atoms mostly along b, with 51% of its kinetic energy on Se (17% on Se2 and 17% on Se1) and 42% on Zr (21% on Zr2 and 21% on Zr1). Under 40 cm⁻¹ the fit can be off by tens of cm⁻¹, and can hide a weak instability. A mode can be low because its atoms are heavy, so these shares needn't show which atom is held most loosely.", "A separate calculation of its harmonic spectrum, by frozen waves, found no imaginary mode at its own wavevectors.", "The remaining notes are on the crystal's structure and ground state.", "At its size, the gap in r²SCAN+rVV10 is typically 20 to 40% too narrow, by our tests, and can be under half the real one."]}, "run_times": {"this_property": ["Drawing of randomly displaced supercells: 1 s on 4 vCPUs (Intel Xeon).", "r²SCAN+rVV10 single point, 122 runs: from 8 s (36 atoms, 12 k-points) to 77 s (60 atoms, 10 k-points) on 16 vCPUs, summing to 44 min.", "r²SCAN DFPT permittivity and Born charges with their ground state (12 atoms, 80 k-points, 336-point k-mesh for the density and further k-points of its own for the field's response): 3.0 min on 16 vCPUs (AMD EPYC).", "phono3py and FourPhonon, phonon Boltzmann transport with three-phonon scattering and randomly sampled four-phonon processes, after a fit of force constants to given forces (12 atoms, 765 three-phonon q-points): 3.7 min on 16 vCPUs (AMD EPYC).", "Together these used 14 vCPU-hours."]}}